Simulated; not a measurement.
{"formula": "Li5Ni4MnO10", "space_group": "P-1", "property": "magnetic ground state among collinear orders", "method": {"name": "r²SCAN+U (U = 2.4 eV on Ni and 1.7 eV on Mn)", "program": "dft", "known_error": "On oxides and halides with a U in our tests, it told rightly whether a magnet has a net moment or is an antiferromagnet in 158 of 184, missed measured ordered moments by 0.3 μB on average, and gave an order to 10 of 11 that really have none. Its competing phases and elements may have used any of our builds. Put on one zero, their energies agreed within 0.13 meV per atom in nine of ten, but about one magnetic run in fifty ended in another state."}, "notes": ["The moments are spins alone, and a site's is that within a sphere whose radius is about 0.4 of its atom's shortest bond.", "A label such as Ni3 counts that element's sites, in the structure's order.", "In our tests on oxides, the gap in r²SCAN with a U missed measured ones by 0.5 eV on average, and was about as often too wide as too narrow.", "With a U, an order of the d orbitals can distort a crystal far more than it really does."], "caution": "Some of these results are doubtful; see the notes after them.", "values": {"magnetic_order": "ferromagnetic", "kind_of_order_is_decided_in_this_method": true, "net_moment_μB_per_formula_unit": 8.0, "magnetisation_T": 0.55, "site_moments_μB": {"Ni3": 1.02, "Ni2": 1.66, "Ni1": 0.95, "Ni4": 0.95, "Mn": 2.66, "O9": 0.04, "O3": 0.1, "O6": 0.07, "O2": -0.04}, "list_of_orders": [{"order": "parallel spins", "energy_meV_per_magnetic_atom": 0}, {"order": "Mn opposed to Ni (spins opposed in none of the Ni–Ni pairs at 2.79 Å, none at 2.84 Å and all of the Mn–Ni pairs at 2.91 Å)", "energy_meV_per_magnetic_atom": 1.4}, {"order": "spins opposed in all of the Ni–Ni pairs at 2.79 Å, all at 2.84 Å and all of the Mn–Ni pairs at 2.91 Å", "energy_meV_per_magnetic_atom": 2.2}]}, "structure": {"cell": {"a": 5.758, "b": 7.651, "c": 9.92, "alpha": 72.09, "beta": 74.98, "gamma": 55.25}, "sites": [["Li", "2i", 0.2429, 0.4052, 0.3957], ["Li", "2i", 0.2473, 0.2077, 0.1907], ["Li", "2i", 0.2566, 0.5924, 0.6081], ["Li", "2i", 0.2574, 0.7906, 0.8091], ["Li", "2i", 0.2617, 0.0026, 0.9943], ["Ni", "2i", 0.2436, 0.596, 0.1005], ["Ni", "2i", 0.246, 0.7974, 0.2969], ["Ni", "2i", 0.2531, 0.2048, 0.7017], ["Ni", "2i", 0.2545, 0.4045, 0.8986], ["Mn", "2i", 0.2517, 0.0004, 0.4999], ["O", "2i", 0.0125, 0.9074, 0.6302], ["O", "2i", 0.0179, 0.1249, 0.8405], ["O", "2i", 0.0212, 0.499, 0.7589], ["O", "2i", 0.0234, 0.6815, 0.9554], ["O", "2i", 0.0296, 0.2739, 0.5546], ["O", "2i", 0.4741, 0.5046, 0.2409], ["O", "2i", 0.4823, 0.3166, 0.0414], ["O", "2i", 0.4851, 0.1239, 0.8445], ["O", "2i", 0.4901, 0.0914, 0.3676], ["O", "2i", 0.4976, 0.7251, 0.443]], "relaxed_in": "r²SCAN+U (U = 2.4 eV on Ni and 1.7 eV on Mn)", "starting_structure": "a calculated one from the Materials Project"}, "ground_state": {"method": "r²SCAN+U", "program": "dft", "energy_above_hull_meV_per_atom": 26}, "notes_on_the_results": {"notes": ["By their coarse meshes of k-points, the list's energies can be several meV off.", "The crystal's relaxation began in space group P-1 with 20 atoms in the primitive cell, and didn't keep that symmetry.", "This is the lowest state found from 46 collinear starts. The list's distances and energies, per Ni or Mn atom, are from rougher runs with fewer k-points, on the structure to which parallel spins first relaxed. With the two compared states relaxed and with the full k-points, the best other state lies 1.6 meV per Ni or Mn atom higher. The list leaves out further states, from +3.1 up.", "Parallel spins gain 13.2 meV per Ni or Mn atom by a distortion that changes the crystal's symmetry, to which an opposed order led, and the comparison allows for that.", "The electrons with a U may settle in several states, and this is the lowest that a search found in this cell. The orbitals with a U have less symmetry than the starting structure, and the atoms were free to follow."]}}